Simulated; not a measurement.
{"formula": "YBiO4", "space_group": "P2/c", "property": "point defect", "of": {"defect": "Cr on Bi's site"}, "method": {"name": "r²SCAN supercell at one k-point, searched from several starting structures in PBEsol, corrected for its size, and set against HSE06's band edges", "program": "VASP 6.6.1, with our DFT code for the band edges and the permittivity, and pydefect 0.10.1 for the correction", "known_error": "Twenty-nine levels of Ti to Cu, nearly all in tetrahedral semiconductors, were 0.2 eV from measured ones on average, but both in gaps of over 3.5 eV were 0.8 too high; formation energies were 0.5 eV off for Schottky and Frenkel pairs, nearly all in halides, and a like calculation of neutral oxygen vacancies was 0.8 eV off."}, "notes": ["Charges from +1 to −1 were calculated, in a supercell of 72 atoms whose images lie 9.6 Å apart. There, at one mean-value k-point, away from Γ, VASP relaxed 15 defect structures with PBEsol, and then, with r²SCAN, the best at each charge that the defect held. A relaxation stops, often at its first step in the second functional, once it is predicted to gain under 4 meV more in the first or 8 meV in the second, and that gain is counted. One that runs out of steps may have up to 50 meV left. The size correction (after Kumagai and Oba) uses a static permittivity of 18 to 32 by axis.", "Where Cr has a partly filled d or f shell, its levels are less sure, since r²SCAN misplaces such a shell.", "Only the nearest neighbours are listed, so longer bonds may be left out.", "The remaining notes are on the crystal's structure and ground state.", "The gap in r²SCAN is typically 20 to 30% too narrow, by our tests."], "caution": "Some of these results are doubtful; see the notes after them.", "structure": {"cell": {"a": 5.251, "b": 5.509, "c": 5.469, "beta": 94.39}, "sites": [["Y", "2e", 0, 0.2341, 0.25], ["Bi", "2f", 0.5, 0.7147, 0.25], ["O", "4g", 0.2442, 0.0593, 0.5709], ["O", "4g", 0.2529, 0.4508, 0.9779]], "relaxed_in": "r²SCAN", "starting_structure": "a calculated one, made by putting other elements into a structure from the Materials Project or the Crystallography Open Database and relaxing it with the learned potential PET-OMat"}, "values": {"host_band_gap_eV": 2.16, "stable_charges": [1, 0], "further_charges_may_be_stable": true, "transition_levels": [{"charges": "+1/0", "above_valence_band_eV": 2.1, "below_conduction_band_eV": 0.06, "kind": "electron localised at the defect"}], "formation_energy_with_fermi_level_at_valence_band_top_eV": {"+1": -0.58, "0": 1.52}, "formation_energy_with_fermi_level_in_mid_gap_eV": 0.5, "growth_for_these_energies": {"chemical_potentials_from_elements_at_0_K_eV": {"Cr": -7.76, "Bi": -3.06}, "in_equilibrium_with": ["solid Y₃BiO₇ (structure by analogy)", "solid Bi₄O₇ from the Materials Project", "solid Bi₆Cr₂O₁₅ from the Materials Project"]}, "unpaired_electrons": {"+1": 0, "0": 1}}, "ground_state": {"method": "r²SCAN", "program": "our DFT code", "energy_above_hull_meV_per_atom": 0, "magnetic_order": "none"}, "notes_on_the_results": {"notes": ["Aligned by the mean electrostatic potential, HSE06's valence-band top lies 0.81 eV below r²SCAN's, and its conduction-band bottom 0.22 eV above r²SCAN's, whose gap is 1.12 eV with the supercell's settings. These values leave out spin–orbit coupling, which widens the ground state's gap by 0.03 eV. Unless it is said below, a deep level stays put while those edges move, so its depth changes by that edge's shift.", "At the level (+1/0) the electron is localised on a single Cr (one with 4 O neighbours). Its energy is taken from the orbital that it fills, in the distorted cell with that orbital empty, since r²SCAN would spread it out, and moves with the conduction-band bottom from r²SCAN to HSE06. It isn't known whether the defect can turn negative, since no starting structure put a second electron into the first one's distortion.", "At a charge of +1, it has 4 O at 1.64 to 1.70 Å, where Bi had 6 O at 2.03 to 2.39 Å (of which 2 O are now 2.66 Å away). At a charge of 0 the defect has the localised electron. 68% of its orbital is on one Cr, with 15% in all on two O nearby. The Cr's 4 bonds to O, of 1.64 to 1.70 Å, lengthen by 0.06 Å.", "By these energies the crystal can't form from O₂ at 1000 K and 1 bar (−1.10 eV for O), so the growth that needs the least of that gas is taken, whether or not it is the best.", "These further numbers aren't settled. The distortion that traps the electron costs 0.76 eV, so that its light would peak at 1.35 eV.", "With the Fermi level less than 0.58 eV above the valence-band top its energy is below zero, so it would form until it had pushed the Fermi level back."]}, "run_times": {"this_property": ["Our DFT code, r²SCAN single point (12 atoms, 60 k-points): 5 s on 4 vCPUs (Intel Xeon 6975P-C).", "Our DFT code, HSE06 single point with band energies (12 atoms, 90 k-points, bands at 1 k-point): 70 s on 16 vCPUs (AMD EPYC).", "Our DFT code, r²SCAN single point with band energies (12 atoms, 126 k-points, bands at 4 k-points): 10 s on 4 vCPUs (AMD EPYC).", "Our DFT code, r²SCAN DFPT Γ-point phonons, permittivity and Born charges with their ground state (12 atoms, 150 k-points, further k-points of its own for the field's response): 2.1 min on 16 vCPUs (AMD EPYC).", "pydefect, finite-size charge corrections, 20 runs: 2 to 5 s each on 4 vCPUs, summing to 58 s.", "Its runs, timed or not, include those on the perfect crystal, and any on an element, but not those behind its hull of competing phases."]}}